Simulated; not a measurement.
{"formula": "GaTiI4", "space_group": "C2/m", "property": "altermagnetism and spin splitting", "method": {"name": "r²SCAN+U+rVV10 (U = 1.4 eV on Ti)", "program": "dft", "known_error": "Its classing of a given order agreed with a second analysis for all 137 antiferromagnets in our tests, so it is as sure as the calculated order and structure."}, "notes": ["The values leave out spin–orbit coupling.", "The remaining notes are on the crystal's structure and ground state.", "In our tests on five chlorides and bromides, the gap in r²SCAN with a U was up to 1.5 eV too narrow.", "r²SCAN+U+rVV10 can choose the wrong magnetic order, or give one to a crystal that really has none.", "A U can give moments to a compound with one d electron that really has none, as it does the metal SrVO₃, and VO₂, whose ions really pair."], "values": {"is_altermagnet": false, "largest_spin_moment_within_a_sphere_μB": 1.05}, "structure": {"cell": {"a": 15.06, "b": 4.205, "c": 7.666, "beta": 117.66}, "sites": [["Ga", "2a", 0, 0, 0], ["Ti", "2d", 0, 0.5, 0.5], ["I", "4i", 0.1217, 0, 0.7617], ["I", "4i", 0.3762, 0, 0.6766]], "relaxed_in": "r²SCAN+U+rVV10 (U = 1.4 eV on Ti)", "starting_structure": "a calculated one from the Alexandria database"}, "ground_state": {"method": "r²SCAN+U+rVV10", "program": "dft", "energy_above_hull_meV_per_atom": 51, "magnetic_order": "antiferromagnetic"}, "notes_on_the_results": {"notes": ["In the calculated order, spins are parallel out to 4.20 Å, and opposed in all of the Ti–Ti pairs at 7.67 Å and in all at 7.82 Å. The real crystal's pattern can be another.", "It isn't an altermagnet, since a translation takes one spin's atoms to the other's, which makes the two spins' bands the same at every k-point. None of the orders that were searched is one."]}}